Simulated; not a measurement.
{"series": "Ions by the loss of Cl from WHClₙ, in the gas", "what_changes": "the number of Cl ligands, n", "about": "These values are gathered from the members' own records, and the series may have further members that aren't given here. A pair of members is compared in the methods that have both. The methods disagree on it if two put it in opposite orders, each by more than any stated margin, and it's otherwise too close to tell if one is within that margin. Signs are counted likewise. A percentage is null where the mean size is within the margin. Agreement between methods doesn't show that they're right.", "quantities": [{"quantity": "the threshold at 0 K of dissociative attachment, with the electron on what is lost, in eV", "methods_and_checks": ["A threshold is the least energy that an electron has to bring for the parts at rest, with no barrier or resonance calculated, and a negative one means that the step gives out energy. Single points in PySCF, in a triple-zeta basis with diffuse functions (quadruple zeta for CCSD(T)), on ωB97X-D3(BJ) structures, with a shared spin–orbit shift and, unless the value is vertical, zero-point energy. A member may never have been made. Each ion has the lowest form that any start reached. Other isomers weren't searched for, and may lie lower. Thresholds of attachment aren't checked against measurements."], "members": [{"member": "e⁻ + WHCl → WH + Cl⁻", "ωB97M-V": 0.86, "PBE0-D3(BJ)": 0.8, "r²SCAN-D4": 0.83, "B2GP-PLYP-D3(BJ)": 0.93, "CCSD(T)": 0.78}, {"member": "e⁻ + WHCl2 → WHCl + Cl⁻", "ωB97M-V": 0.94, "PBE0-D3(BJ)": 0.96, "r²SCAN-D4": 0.98, "B2GP-PLYP-D3(BJ)": 1.06, "CCSD(T)": 0.95}, {"member": "e⁻ + WHCl3 → WHCl2 + Cl⁻", "ωB97M-V": 0.69, "PBE0-D3(BJ)": 0.76, "r²SCAN-D4": 0.87, "B2GP-PLYP-D3(BJ)": 0.85, "CCSD(T)": 0.7}, {"member": "e⁻ + WHCl4 → WHCl3 + Cl⁻", "ωB97M-V": -0.78, "PBE0-D3(BJ)": -0.57, "r²SCAN-D4": -0.49, "B2GP-PLYP-D3(BJ)": -0.52, "CCSD(T)": -0.67}, {"member": "e⁻ + WHCl5 → WHCl4 + Cl⁻", "ωB97M-V": -1.53, "PBE0-D3(BJ)": -1.27, "r²SCAN-D4": -1.14, "B2GP-PLYP-D3(BJ)": -1.19, "CCSD(T)": -1.35}], "agreement": {"margin": 0.05, "all methods": {"on_each_member's_sign": {"agree": 5, "disagree": 0}, "on_each_pair's_order": {"agree": 9, "disagree": 0, "too_close_to_tell": 1}}, "PBE0-D3(BJ) against ωB97M-V": {"on_each_member's_sign": {"agree": 5, "disagree": 0}, "on_each_pair's_order": {"agree": 9, "disagree": 0, "too_close_to_tell": 1}, "mean_difference": 0.1, "mean_absolute_difference_as_percent_of_the_mean_size": 12.9, "mean_absolute_difference_in_changes_between_members_as_percent_of_their_mean_size": 12.6}, "r²SCAN-D4 against ωB97M-V": {"on_each_member's_sign": {"agree": 5, "disagree": 0}, "on_each_pair's_order": {"agree": 9, "disagree": 0, "too_close_to_tell": 1}, "mean_difference": 0.174, "mean_absolute_difference_as_percent_of_the_mean_size": 19.4, "mean_absolute_difference_in_changes_between_members_as_percent_of_their_mean_size": 16.6}, "B2GP-PLYP-D3(BJ) against ωB97M-V": {"on_each_member's_sign": {"agree": 5, "disagree": 0}, "on_each_pair's_order": {"agree": 10, "disagree": 0}, "mean_difference": 0.19, "mean_absolute_difference_as_percent_of_the_mean_size": 19.8, "mean_absolute_difference_in_changes_between_members_as_percent_of_their_mean_size": 10.3}, "CCSD(T) against ωB97M-V": {"on_each_member's_sign": {"agree": 5, "disagree": 0}, "on_each_pair's_order": {"agree": 10, "disagree": 0}, "mean_difference": 0.046, "mean_absolute_difference_as_percent_of_the_mean_size": 8.1, "mean_absolute_difference_in_changes_between_members_as_percent_of_their_mean_size": 9.4}}}, {"quantity": "the threshold at 0 K of dissociative ionisation, in eV", "methods_and_checks": ["A threshold is the least energy that an electron has to bring for the parts at rest, with no barrier or resonance calculated, and a negative one means that the step gives out energy. Single points in PySCF, in a triple-zeta basis with diffuse functions (quadruple zeta for CCSD(T)), on ωB97X-D3(BJ) structures, with a shared spin–orbit shift and, unless the value is vertical, zero-point energy. A member may never have been made. Each ion has the lowest form that any start reached. Other isomers weren't searched for, and may lie lower. The check that follows covers only the members that are marked as within it. On 16 measured thresholds of dissociative ionisation (of halomethanes, three hydrides and three carbonyls), ωB97M-V is off by a mean of 0.25 eV (2.1%), which passes the limit of 3% that was set beforehand, as do its trends."], "members": [{"member": "e⁻ + WHCl → WH⁺ + Cl + 2 e⁻", "ωB97M-V": 12.36, "PBE0-D3(BJ)": 12.44, "r²SCAN-D4": 12.61, "B2GP-PLYP-D3(BJ)": 12.34, "CCSD(T)": 12.28}, {"member": "e⁻ + WHCl2 → WHCl⁺ + Cl + 2 e⁻", "ωB97M-V": 12.7, "PBE0-D3(BJ)": 12.7, "r²SCAN-D4": 12.73, "B2GP-PLYP-D3(BJ)": 12.68, "CCSD(T)": 12.65}, {"member": "e⁻ + WHCl3 → WHCl2⁺ + Cl + 2 e⁻", "ωB97M-V": 12.44, "PBE0-D3(BJ)": 12.41, "r²SCAN-D4": 12.44, "B2GP-PLYP-D3(BJ)": 12.39, "CCSD(T)": 12.33}, {"member": "e⁻ + WHCl4 → WHCl3⁺ + Cl + 2 e⁻", "ωB97M-V": 11.13, "PBE0-D3(BJ)": 11.16, "r²SCAN-D4": 11.17, "B2GP-PLYP-D3(BJ)": 11.1, "CCSD(T)": 11.08}, {"member": "e⁻ + WHCl5 → WHCl4⁺ + Cl + 2 e⁻", "ωB97M-V": 10.37, "PBE0-D3(BJ)": 10.37, "r²SCAN-D4": 10.38, "B2GP-PLYP-D3(BJ)": 10.32, "CCSD(T)": 10.33}], "agreement": {"margin": 0.05, "all methods": {"on_each_member's_sign": {"agree": 5, "disagree": 0}, "on_each_pair's_order": {"agree": 9, "disagree": 1}}, "PBE0-D3(BJ) against ωB97M-V": {"on_each_member's_sign": {"agree": 5, "disagree": 0}, "on_each_pair's_order": {"agree": 9, "disagree": 0, "too_close_to_tell": 1}, "mean_difference": 0.016, "mean_absolute_difference_as_percent_of_the_mean_size": 0.2, "mean_absolute_difference_in_changes_between_members_as_percent_of_their_mean_size": 4.2}, "r²SCAN-D4 against ωB97M-V": {"on_each_member's_sign": {"agree": 5, "disagree": 0}, "on_each_pair's_order": {"agree": 9, "disagree": 1}, "mean_difference": 0.066, "mean_absolute_difference_as_percent_of_the_mean_size": 0.6, "mean_absolute_difference_in_changes_between_members_as_percent_of_their_mean_size": 8.9}, "B2GP-PLYP-D3(BJ) against ωB97M-V": {"on_each_member's_sign": {"agree": 5, "disagree": 0}, "on_each_pair's_order": {"agree": 9, "disagree": 0, "too_close_to_tell": 1}, "mean_difference": -0.034, "mean_absolute_difference_as_percent_of_the_mean_size": 0.3, "mean_absolute_difference_in_changes_between_members_as_percent_of_their_mean_size": 1.5}, "CCSD(T) against ωB97M-V": {"on_each_member's_sign": {"agree": 5, "disagree": 0}, "on_each_pair's_order": {"agree": 9, "disagree": 0, "too_close_to_tell": 1}, "mean_difference": -0.066, "mean_absolute_difference_as_percent_of_the_mean_size": 0.6, "mean_absolute_difference_in_changes_between_members_as_percent_of_their_mean_size": 2.8}}}, {"quantity": "the threshold at 0 K of dissociative attachment, with the electron on what remains, in eV", "methods_and_checks": ["A threshold is the least energy that an electron has to bring for the parts at rest, with no barrier or resonance calculated, and a negative one means that the step gives out energy. Single points in PySCF, in a triple-zeta basis with diffuse functions (quadruple zeta for CCSD(T)), on ωB97X-D3(BJ) structures, with a shared spin–orbit shift and, unless the value is vertical, zero-point energy. A member may never have been made. Each ion has the lowest form that any start reached. Other isomers weren't searched for, and may lie lower. Thresholds of attachment aren't checked against measurements."], "members": [{"member": "e⁻ + WHCl → WH⁻ + Cl", "note": "In the reference determinant of B2GP-PLYP-D3(BJ), WH⁻ is a mixture of spins (⟨S²⟩ is 6.48, against 6.00 for a pure quintet), which makes B2GP-PLYP-D3(BJ) less sure.", "ωB97M-V": 3.46, "PBE0-D3(BJ)": 3.57, "r²SCAN-D4": 3.65, "B2GP-PLYP-D3(BJ)": 3.59, "CCSD(T)": 3.28}, {"member": "e⁻ + WHCl2 → WHCl⁻ + Cl", "ωB97M-V": 3.17, "PBE0-D3(BJ)": 3.06, "r²SCAN-D4": 3.16, "B2GP-PLYP-D3(BJ)": 3.24, "CCSD(T)": 3.01}, {"member": "e⁻ + WHCl3 → WHCl2⁻ + Cl", "ωB97M-V": 2.49, "PBE0-D3(BJ)": 2.51, "r²SCAN-D4": 2.69, "B2GP-PLYP-D3(BJ)": 2.65, "CCSD(T)": 2.41}, {"member": "e⁻ + WHCl4 → WHCl3⁻ + Cl", "ωB97M-V": 0.87, "PBE0-D3(BJ)": 1.13, "r²SCAN-D4": 1.36, "B2GP-PLYP-D3(BJ)": 1.21, "CCSD(T)": 0.95}, {"member": "e⁻ + WHCl5 → WHCl4⁻ + Cl", "note": "CCSD(T) is unsure, since its triples move it by 0.66 eV for this value.", "ωB97M-V": -1.18, "PBE0-D3(BJ)": -0.75, "r²SCAN-D4": -0.48, "B2GP-PLYP-D3(BJ)": -0.67, "CCSD(T)": -0.98}], "agreement": {"margin": 0.05, "all methods": {"on_each_member's_sign": {"agree": 5, "disagree": 0}, "on_each_pair's_order": {"agree": 10, "disagree": 0}}, "PBE0-D3(BJ) against ωB97M-V": {"on_each_member's_sign": {"agree": 5, "disagree": 0}, "on_each_pair's_order": {"agree": 10, "disagree": 0}, "mean_difference": 0.142, "mean_absolute_difference_as_percent_of_the_mean_size": 8.3, "mean_absolute_difference_in_changes_between_members_as_percent_of_their_mean_size": 11.4}, "r²SCAN-D4 against ωB97M-V": {"on_each_member's_sign": {"agree": 5, "disagree": 0}, "on_each_pair's_order": {"agree": 10, "disagree": 0}, "mean_difference": 0.314, "mean_absolute_difference_as_percent_of_the_mean_size": 14.2, "mean_absolute_difference_in_changes_between_members_as_percent_of_their_mean_size": 14.9}, "B2GP-PLYP-D3(BJ) against ωB97M-V": {"on_each_member's_sign": {"agree": 5, "disagree": 0}, "on_each_pair's_order": {"agree": 10, "disagree": 0}, "mean_difference": 0.242, "mean_absolute_difference_as_percent_of_the_mean_size": 10.8, "mean_absolute_difference_in_changes_between_members_as_percent_of_their_mean_size": 9.4}, "CCSD(T) against ωB97M-V": {"on_each_member's_sign": {"agree": 5, "disagree": 0}, "on_each_pair's_order": {"agree": 10, "disagree": 0}, "mean_difference": -0.028, "mean_absolute_difference_as_percent_of_the_mean_size": 6.3, "mean_absolute_difference_in_changes_between_members_as_percent_of_their_mean_size": 8.6}}}]}